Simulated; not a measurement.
{"series": "(EtCp)* (EtCp is ethylcyclopentadienyl, C7H9), on the clean faces of conductors", "what_changes": "the face", "about": "These values are gathered from the members' own records, and the series may have further members that aren't given here. A pair of members is compared in the methods that have both. The methods disagree on it if two put it in opposite orders, each by more than any stated margin, and it's otherwise too close to tell if one is within that margin. Signs are counted likewise. A percentage is null where the mean size is within the margin. Agreement between methods doesn't show that they're right.", "quantities": [{"quantity": "the energy of 7 CH4(g) → (EtCp)* + 9.5 H2(g), in eV", "methods_and_checks": ["Plane-wave PAW DFT. rev-vdW-DF2 made the structures and vibrations, from starts that learned potentials proposed, and r²SCAN+rVV10, optB88-vdW and RPBE are single points on those structures. optB88-vdW is close kin to rev-vdW-DF2, so their agreement shows little, and RPBE has no dispersion, so it binds large fragments too weakly. A star marks what is adsorbed. Each fragment is alone in its cell on a clean face, where a film that grows is crowded and rough. Energies are electronic, with no zero-point energy unless they say so. Against 9 binding energies of H, O and small molecules on Ru, Rh and Ir, derived from measurements, the mean absolute error was 0.33 eV (29% of the mean size) in rev-vdW-DF2, 0.49 (43%) in r²SCAN+rVV10, 0.33 (29%) in optB88-vdW and 0.29 (25%) in RPBE. In rev-vdW-DF2, all of them were too strong. RPBE's error is mostly that of NH₃ and two alkanes, which it binds too weakly or not at all. In rev-vdW-DF2, 7 differences between them of over 0.2 eV (0.61 on average) were 25% off, and 100% had the right sign. So rev-vdW-DF2 missed our pass mark (0.2 eV and 25%, with differences under 50% off and 85% right in sign). Trends between faces are barely tested. No measured case had a halogen, a precursor or a large ligand, or was on Mo or a compound."], "members": [{"member": "Co(0001)", "rev-vdW-DF2": 5.29, "r²SCAN+rVV10": 6.15, "optB88-vdW": 5.38, "RPBE": 7.89}, {"member": "CoAl(110)", "rev-vdW-DF2": 5.6, "r²SCAN+rVV10": 6.33, "optB88-vdW": 5.67, "RPBE": 7.88}, {"member": "CoSi₂(110)", "rev-vdW-DF2": 6.04, "r²SCAN+rVV10": 6.73, "optB88-vdW": 6.07, "RPBE": 8.15}, {"member": "CoSi₂(111)", "rev-vdW-DF2": 6.31, "r²SCAN+rVV10": 6.95, "optB88-vdW": 6.36, "RPBE": 8.43}, {"member": "Ir(100)", "rev-vdW-DF2": 3.88, "r²SCAN+rVV10": 4.4, "optB88-vdW": 3.99, "RPBE": 6.4}, {"member": "Ir(111)", "rev-vdW-DF2": 4.65, "r²SCAN+rVV10": 5.16, "optB88-vdW": 4.76, "RPBE": 7.35}, {"member": "Ir(211)", "rev-vdW-DF2": 4.07, "r²SCAN+rVV10": 4.58, "optB88-vdW": 4.16, "RPBE": 6.5}, {"member": "IrAl(110)", "rev-vdW-DF2": 5.65, "r²SCAN+rVV10": 6.37, "optB88-vdW": 5.73, "RPBE": 7.92}, {"member": "IrSi(011)", "rev-vdW-DF2": 5.79, "r²SCAN+rVV10": 6.42, "optB88-vdW": 5.81, "RPBE": 7.88}, {"member": "Mo(110)", "rev-vdW-DF2": 4.51, "r²SCAN+rVV10": 5.2, "optB88-vdW": 4.62, "RPBE": 6.9}, {"member": "Ni(111)", "rev-vdW-DF2": 5.21, "r²SCAN+rVV10": 6.02, "optB88-vdW": 5.27, "RPBE": 7.75}, {"member": "NiAl(100)", "rev-vdW-DF2": 4.68, "r²SCAN+rVV10": 5.46, "optB88-vdW": 4.58, "RPBE": 6.82}, {"member": "NiAl(110)", "rev-vdW-DF2": 6.43, "r²SCAN+rVV10": 7.13, "optB88-vdW": 6.51, "RPBE": 8.69}, {"member": "NiSi(010)", "rev-vdW-DF2": 5.18, "r²SCAN+rVV10": 5.74, "optB88-vdW": 5.22, "RPBE": 7.49}, {"member": "NiSi(111)", "rev-vdW-DF2": 5.17, "r²SCAN+rVV10": 5.8, "optB88-vdW": 5.16, "RPBE": 7.43}, {"member": "NiSi₂(111)", "rev-vdW-DF2": 6.15, "r²SCAN+rVV10": 6.98, "optB88-vdW": 6.03, "RPBE": 8.03}, {"member": "Ni₂Al₃(10-11)", "rev-vdW-DF2": 5.29, "r²SCAN+rVV10": 6.17, "optB88-vdW": 5.18, "RPBE": 7.31}, {"member": "Rh(100)", "rev-vdW-DF2": 4.18, "r²SCAN+rVV10": 4.7, "optB88-vdW": 4.24, "RPBE": 6.72}, {"member": "Rh(111)", "rev-vdW-DF2": 4.58, "r²SCAN+rVV10": 5.1, "optB88-vdW": 4.65, "RPBE": 7.28}, {"member": "Rh(211)", "rev-vdW-DF2": 4.4, "r²SCAN+rVV10": 4.97, "optB88-vdW": 4.45, "RPBE": 6.85}, {"member": "Ru(0001)", "rev-vdW-DF2": 4.53, "r²SCAN+rVV10": 5.09, "optB88-vdW": 4.66, "RPBE": 7.3}, {"member": "Ru(10-11)", "rev-vdW-DF2": 4.25, "r²SCAN+rVV10": 4.79, "optB88-vdW": 4.44, "RPBE": 7.1}, {"member": "Ru(10-15)", "rev-vdW-DF2": 4.31, "r²SCAN+rVV10": 4.9, "optB88-vdW": 4.41, "RPBE": 6.82}, {"member": "RuAl(100)", "rev-vdW-DF2": 5.76, "r²SCAN+rVV10": 6.75, "optB88-vdW": 5.66, "RPBE": 7.6}, {"member": "RuAl(110)", "rev-vdW-DF2": 5.19, "r²SCAN+rVV10": 5.86, "optB88-vdW": 5.33, "RPBE": 7.65}, {"member": "δ-Ni₂Si(100)", "rev-vdW-DF2": 5.38, "r²SCAN+rVV10": 6.09, "optB88-vdW": 5.4, "RPBE": 7.61}], "agreement": {"margin": 0.05, "all methods but RPBE": {"on_each_member's_sign": {"agree": 26, "disagree": 0}, "on_each_pair's_order": {"agree": 292, "disagree": 12, "too_close_to_tell": 21}}, "all methods": {"on_each_member's_sign": {"agree": 26, "disagree": 0}, "on_each_pair's_order": {"agree": 273, "disagree": 25, "too_close_to_tell": 27}}, "r²SCAN+rVV10 against rev-vdW-DF2": {"on_each_member's_sign": {"agree": 26, "disagree": 0}, "on_each_pair's_order": {"agree": 306, "disagree": 3, "too_close_to_tell": 16}, "mean_difference": 0.668, "mean_absolute_difference_as_percent_of_the_mean_size": 13.1, "mean_absolute_difference_in_changes_between_members_as_percent_of_their_mean_size": 17.5}, "optB88-vdW against rev-vdW-DF2": {"on_each_member's_sign": {"agree": 26, "disagree": 0}, "on_each_pair's_order": {"agree": 297, "disagree": 5, "too_close_to_tell": 23}, "mean_difference": 0.0485, "mean_absolute_difference_as_percent_of_the_mean_size": 1.6, "mean_absolute_difference_in_changes_between_members_as_percent_of_their_mean_size": 10.2}, "RPBE against rev-vdW-DF2": {"on_each_member's_sign": {"agree": 26, "disagree": 0}, "on_each_pair's_order": {"agree": 279, "disagree": 18, "too_close_to_tell": 28}, "mean_difference": 2.36, "mean_absolute_difference_as_percent_of_the_mean_size": 46.2, "mean_absolute_difference_in_changes_between_members_as_percent_of_their_mean_size": 35.9}}}]}